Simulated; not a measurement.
{"formula": "SrSnB2S6", "space_group": "R-3", "property": "lattice thermal conductivity", "of": {"temperature_K": 600}, "method": {"name": "the phonons' Boltzmann equation with three-phonon, four-phonon and isotope scattering, and wave-like tunnelling between branches, on forces from r²SCAN", "program": "The DFT code, phono3py 4.13 and FourPhonon 1.3, with our own scripts for the force constants", "known_error": "In our tests near 300 K, some in PBEsol, crystals that were too anharmonic for this method or had imaginary modes came out at 0.3 to 4 times the measured value."}, "notes": ["The crystal is taken as perfectly ordered, and any mixing of its elements on one kind of site, as in a solid solution, would usually lower the conductivity, and greatly if their masses differ widely.", "Wavevectors q are in the reciprocal axes of the conventional cell.", "The values leave out spin–orbit coupling.", "The remaining notes are on the crystal's structure and ground state.", "The gap in r²SCAN is typically 20 to 30% too narrow, by our tests."], "caution": "Some of these results are doubtful; see the notes after them.", "structure": {"cell": {"a": 6.119, "c": 20.93}, "sites": [["Sr", "3a", 0, 0, 0], ["Sn", "3b", 0, 0, 0.5], ["B", "6c", 0, 0, 0.2339], ["S", "18f", 0.019, 0.3045, 0.2393]], "relaxed_in": "r²SCAN", "starting_structure": "a calculated one from the Open Quantum Materials Database"}, "values": {"conductivity_W_per_m_K": null}, "ground_state": {"method": "r²SCAN", "program": "dft", "energy_above_hull_meV_per_atom": 85, "magnetic_order": "none"}, "notes_on_the_results": {"notes": ["The conductivity isn't settled, since at 600 K the calculated widths of its phonons are on average 8.3% of their frequencies, and we trust this perturbation theory only up to 8%. Without four-phonon scattering, whose calculated rates are unsure once they are so high, the mean width would be 4.9%. The fitted force constants give no imaginary phonon.", "The solution itself came to 0.79 W/(m K), as a mean over directions. That and the figures below may be far off, and count as no values. In our tests, crystals that were too anharmonic mostly came out at 0.4 to 0.9 times their measured conductivities, but CuI at 4 times. The force constants were fitted to the forces in 142 randomly displaced supercells, with Born charges found by perturbation theory with r²SCAN.", "By direction, the solution came to 0.90 W/(m K) in the plane of a and b, and 0.58 along c.", "The heat capacity is 1.72 MJ/(m³ K). In displacements as large as classical thermal motion's, the cubic forces are 25% of the harmonic ones. The strongest bonds set that figure, which says little of a loosely held atom. Over all the modes, most of which carry little heat, the phonons' widths are on average 8.3% of their frequencies, and would be 4.9% without four-phonon scattering. Four-phonon collisions make 32% of the scattering of those that carry the heat.", "Half of the heat is carried by phonons below 36 cm⁻¹, and nine tenths below 116, in a spectrum that reaches 870 and whose widest gap runs from 475 to 826. Half is carried by free paths of over 9.4 nm, in modes that hold 0.44% of the heat capacity. Half is carried by phonons that are faster than 2.4 km/s, and half by those that live longer than 3.2 ps. These medians follow whichever modes still carry the heat, so more scattering can raise them.", "By frequency, in steps of 20 cm⁻¹ from zero, the shares of the heat are 18, 39, 13, 11, 6, 5, 2, 1, 0 and 2%, with 3% above 200. By branch, counted from the lowest at each wavevector, the first 6 carry 21, 27, 26, 4, 4 and 4%, and the other 24 together 15%.", "These are the 8 modes with the largest shares of the heat on this mesh of 1,089 wavevectors, each with its number of equivalent wavevectors, its frequency, speed and lifetime, and their joint share: branch 3 at q = (1/11, 0, 0), ×6, 33 cm⁻¹, 5.6 km/s, 10 ps, 11.2%; branch 2 at q = (1/11, 0, 0), ×6, 19 cm⁻¹, 3.3 km/s, 15 ps, 5.8%; branch 3 at q = (0, 0, 1/3), ×2, 22 cm⁻¹, 4.1 km/s, 20 ps, 4.2%; branch 1 at q = (0, 1/11, 1/3), ×6, 19 cm⁻¹, 2.5 km/s, 16 ps, 3.0%; branch 1 at q = (1/11, 0, 1/3), ×6, 18 cm⁻¹, 2.4 km/s, 16 ps, 2.8%; branch 2 at q = (1/11, 0, 1/3), ×6, 19 cm⁻¹, 2.7 km/s, 12 ps, 2.6%; branch 2 at q = (0, 1/11, 1/3), ×6, 23 cm⁻¹, 3.4 km/s, 6.7 ps, 2.4%; branch 3 at q = (0, 1/11, 1/3), ×6, 37 cm⁻¹, 4.8 km/s, 3.2 ps, 2.3%. The modes nearest Γ also stand for the longer waves that the mesh misses, so their shares, and those of the lowest frequencies, depend on the mesh. The four-phonon rates are sampled at random, so the lifetime and share of a mode that is scattered mostly that way can be far off.", "It would be 36% higher without four-phonon scattering, the same with one isotope of each element, and the same by relaxation times. Tunnelling between modes gives 36% of it, or 0.28 W/(m K), which is left out of the shares of the heat above. Our own correction for the longest sound waves, which phono3py's mesh samples poorly, gives 10% of the conductivity. In grains of 100 nm, whose walls scatter every phonon, it is 0.71 W/(m K), or 90% as much. That includes 0.28 W/(m K) of tunnelling, which was calculated again with the walls' scattering added to the modes' widths. Of the heat in those grains, tunnelling aside, half is carried below 41 cm⁻¹ and nine tenths below 128, and the lowest three branches carry 68%. With tunnelling, the conductivity within such a grain is 0.80 W/(m K) along a, 0.80 along b and 0.51 along c. Tunnelling isn't calculated again for the mean values without four-phonon scattering and with one isotope of each element, but is held at 0.28 W/(m K).", "By the fitted force constants, the lowest optical mode at Γ is 51 cm⁻¹, with 61% of its kinetic energy on S and 32% on Sr; and the lowest mode of the waves that double the cell, at q = (0, 1/2, 1), is 36 cm⁻¹, with 47% of its kinetic energy on Sr, 30% on Sn and 22% on S. Under 40 cm⁻¹ the fit can be off by tens of cm⁻¹, and can hide a weak instability. A mode can be low because its atoms are heavy, so these shares needn't show which atom is held most loosely.", "At 600 K its phonons are strongly damped. Heat then also shifts their frequencies, which is left out, and can change the value by a third or more.", "A separate calculation of its harmonic spectrum, by frozen waves, found no imaginary mode at its own wavevectors."]}, "run_times": {"this_property": ["Drawing of randomly displaced supercells: 2 s on 4 vCPUs (AMD EPYC).", "r²SCAN single point, 112 runs: from 5 s (40 atoms, 9 k-points) to 26 s (50 atoms, 9 k-points) on 16 vCPUs, summing to 26 min.", "r²SCAN single point, 34 runs: from 18 s (30 atoms, 9 k-points) to 28 s (40 atoms, 6 k-points) on 4 vCPUs (Intel Xeon), summing to 14 min.", "r²SCAN DFPT permittivity and Born charges with their ground state (10 atoms, 81 k-points, further k-points of its own for the field's response): 38 s on 16 vCPUs (Intel Xeon).", "phono3py and FourPhonon, phonon Boltzmann transport with three-phonon scattering and randomly sampled four-phonon processes, after a fit of force constants to given forces (10 atoms, 1,089 three-phonon q-points): 4.2 min on 16 vCPUs (AMD EPYC).", "Together these used 9.1 vCPU-hours."]}}